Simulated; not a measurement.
{"formula": "La3Pt3Bi4", "space_group": "I-43d", "property": "relaxed structure and formation energy", "method": {"name": "r²SCAN+rVV10", "program": "dft", "known_error": "On compounds with a large volume per atom in our tests, it missed measured formation enthalpies by 0.06 eV per atom and volumes by 1.7% on average."}, "notes": ["A learned potential took the relaxation's first steps, and DFT finished it. No distortion of lower symmetry was looked for, except any that an order of spins or orbitals brings, so the crystal may be unstable against one.", "The hull is built from a list of measured and predicted phases of these elements, in the same method. Most of those were relaxed by a learned potential and then loosely by DFT, which in a few left the potential's cell as it was.", "In our tests the cohesive energies of 22 transition metals missed by 0.4 eV per atom on average, and a compound carries its elements' errors in proportion.", "Without spin–orbit coupling, which lowers free atoms of Tl, Pb, Bi and Po, the cohesive energy is too high.", "The states at the Fermi level are averaged over about 0.1 eV.", "The formation energy is relative to double hcp La, fcc Pt and rhombohedral Bi.", "Our list of phases has no other structure of this formula, so none was compared."], "structure": {"cell": {"a": 10.172}, "sites": [["La", "12a", 0.375, 0, 0.25], ["Pt", "12b", 0.875, 0, 0.25], ["Bi", "16c", 0.0845, 0.0845, 0.0845]], "relaxed_in": "r²SCAN+rVV10", "before_relaxation": {"source": "a calculated one from the Materials Project", "space_group": "I-43d", "cell": {"a": 10.265}, "sites": [["La", "12a", 0.375, 0, 0.25], ["Pt", "12b", 0.875, 0, 0.25], ["Bi", "16c", 0.0854, 0.0854, 0.0854]]}}, "values": {"formation_energy_eV_per_atom": -1.026, "energy_above_hull_meV_per_atom": 9, "cohesive_energy_eV_per_atom": 5.15, "band_gap_eV": 0.0, "states_at_fermi_level_per_eV_per_atom": 0.76, "unenhanced_sommerfeld_coefficient_mJ_per_K2_per_mol_of_atoms": 1.8, "density_g_per_cm3": 11.6, "volume_Å3_per_atom": 26.31, "magnetic_order": "none", "formation_energy_with_spin_orbit_eV_per_atom": -0.996, "band_gap_with_spin_orbit_eV": 0.0, "states_at_fermi_level_with_spin_orbit_per_eV_per_atom": 0.77, "dimensions_of_bonding": 3, "is_polar": false, "nearest_neighbours_Å": {"Pt–Bi": 2.85, "La–Pt": 3.11}, "neighbours": {"La": "4 Pt at 3.11 Å and 8 Bi (4 at 3.51 and 4 at 3.53 Å)", "Pt": "4 Bi at 2.85 Å and 4 La at 3.11 Å", "Bi": "3 Pt at 2.85 Å and 6 La (3 at 3.51 and 3 at 3.53 Å)"}, "shortest_distances_of_other_pairs_Å": {"Bi–Bi": 3.78}, "lowest_mixture_of_other_formulas": [{"formula": "LaPtBi", "space_group": "F-43m", "share_of_atoms": 0.8, "formation_energy_eV_per_atom": -1.148, "structure_is_from": "the Materials Project"}, {"formula": "LaBi2", "space_group": "C2/m", "share_of_atoms": 0.1, "formation_energy_eV_per_atom": -0.887, "structure_is_from": "our own calculations"}, {"formula": "PtBi2", "space_group": "Pbca", "share_of_atoms": 0.1, "formation_energy_eV_per_atom": -0.274, "structure_is_from": "the Materials Project"}], "energy_above_that_mixture_meV_per_atom": 9}, "notes_on_the_results": {"notes": ["The values with spin–orbit coupling rest on a further run, with no atom moved. All the others leave it out. In our tests on four compounds of Pb, formation energies lay 0.12 eV per atom below measured enthalpies on average without the coupling, and 0.03 below with it. The coupling's change in the states at the Fermi level is only rough, above all near a band's edge, since its tetrahedra aren't corrected for the bands' curvature.", "The relaxed crystal is itself among the listed phases, one from the Materials Project, and the Materials Project or the COD lists a sample in its space group.", "No lower state came from starting with parallel or opposed spins."]}, "run_times": {"relaxation_and_ground_state": ["r²SCAN+rVV10 single point, 2 runs (20 atoms): 34 s (4×4×4 k-mesh, light settings) and 2.5 min (3×3×3 k-mesh, spin-polarised) on 4 vCPUs (Intel Xeon).", "r²SCAN+rVV10 single point, 13 runs: from 29 s (20 atoms, 4×4×4 k-mesh, spin-polarised, light settings) to 6.8 min (40 atoms, 32 k-points, spin-polarised, light settings) on 16 vCPUs, summing to 25 min.", "r²SCAN+rVV10 relaxation (20 atoms, 5×5×5 k-mesh, 4 steps): 1.7 min on 16 vCPUs (Intel Xeon).", "r²SCAN+rVV10 single point with band energies, 2 runs (20 atoms, 5×5×5 k-mesh, bands at 29 k-points): 43 to 65 s each on 16 vCPUs (Intel Xeon).", "r²SCAN+rVV10 single point with density of states (20 atoms, 32 k-points, 256-point k-mesh for the density of states): 43 s on 16 vCPUs (AMD EPYC).", "r²SCAN+rVV10+SOC single point with density of states (20 atoms, 32 k-points, 256-point k-mesh for the density of states): 7.7 min on 16 vCPUs (AMD EPYC).", "Together these used 10 vCPU-hours."]}}